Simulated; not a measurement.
{"title": "Selective deposition: binding and first reactions of PCl₃ [phosphorus trichloride] on Si(100)-(2×1), with one H on each dimer atom", "notation": "A star marks what is bound to the surface.", "series": [{"series": "Selective deposition: PCl₃ [phosphorus trichloride] on each surface", "what_changes": "the surface"}, {"series": "Selective deposition: each precursor on Si(100)-(2×1), with one H on each dimer atom", "what_changes": "the precursor"}], "method": {"slab": "The slab was cut from the bulk crystal, with 7 atomic layers and an H-capped back. The lowest 2 layers and their H are held. For this record DFT relaxed all but the 32 held atoms of the slab's 80 (Si₅₆H₂₄), in a periodic cell of 10.87 by 10.87 Å at 90° (1.18 nm²) that is 27.5 Å high.", "dft": "Plane-wave PAW DFT, with a cutoff of 510 eV (around which the plane waves fade out), a 2×2 mesh of k-points shifted from Γ by 0.5 and 0.5 of a step, Gaussian smearing of 0.01 eV and a dipole correction. Each gas is one molecule in a box, at the same cutoff. Structures were converged on r²SCAN+rVV10's own forces, to 0.03 eV/Å unless a doubt says otherwise, by our optimiser, in which a learned potential only chooses the next point. Each energy is then a single point with a search for lower electronic states, magnetic ones included. The values in HSE06-D3(BJ), optB88-vdW, rev-vdW-DF2 and ωB97M-V are such single points on r²SCAN+rVV10's structures, and not those methods' own minima or saddles. ωB97M-V was run only where r²SCAN+rVV10 gives the slab a gap of over 1.2 eV in all the states concerned.", "search_for_poses": "Poses of the whole molecule were proposed by the learned potential PET-MAD-S 1.6.0 and another learned potential, from 208 starts and by brief heating. DFT relaxed 6 of the lowest. The bound state is the lowest that stayed whole, of those and of the reactions' own starts, and a lower one may exist.", "search_for_reactions": "The sorts of reaction were chosen by rule, from the molecule's groups and the face's sites. Each was searched with the potential PET-MAD (PET-MAD-S 1.6, learned from r²SCAN without spin), with D3(BJ) added, from many docked starts at a few sites of each kind and from the lowest poses, by climbing from half-made bonds and by driving them. A second search with a learned potential proposed further paths. DFT followed the likeliest paths of the likeliest sorts, going by their tops and by how firmly their products are held. A product is its own path's, and a lower one may lie at another site. A saddle has a negative curvature in DFT, and was followed down on both sides. No barrier was searched for between the gas, the bound state and a path's own start. A lower path, or another reaction altogether, may exist.", "warnings": "The optimiser's points go through the program's interface for dynamics, which can warn of a trajectory's energy whenever the search jumps to an unrelated structure. A real change of electronic state at a given structure shows against its single point, and is then listed as a doubt.", "states": "All of these are r²SCAN+rVV10's, unless a key names another method. An atom's number is its place in the cell, and a bonded neighbour is any atom within about 1.3 times the sum of the covalent radii, which at a saddle can be a mere contact. Energies count from the surface before the step, with any arriving gas far away. An imaginary wavenumber is from DFT's curvature along a direction that the optimiser's model gave, so its size is a lower limit. Bader's charges are left out where their basins were doubtful, and on a slab with covalent bonds between like atoms, where their signs can mislead. Löwdin's are on another scale, and are too positive by the electrons that their orbitals miss, as their mean shows. A slab's gap and edges are those of the whole thin slab at its k-points, surface states and underside included, so they aren't the material's own. Those points omit Γ, so they can overstate even the slab's gap, and serve only to compare states. Where a molecule has no bound empty level, its LUMO is a state of its box. The dipole is the whole cell's, and is positive where its positive end is on top. Lists of vibrations hold the other atoms still, and so can give a smaller imaginary one. Positions are those of the molecule and the atoms that hold it, with the vacuum along +z."}, "known_errors": ["This method's transition states missed our check against measurements: r²SCAN+rVV10 put 18 of 19, mostly of small molecules on silicon and metals, lower against the gas than experiments do, and was off by 0.38 eV on average (76% of their mean size, or 3.7 decades in a rate at 250 °C), and rev-vdW-DF2 by 0.30 eV (59%). A second check judged r²SCAN+rVV10's mean errors by pass marks that we fixed beforehand. Its measurements are mostly of small molecules, and its desorptions mostly of weakly bound ones, near 200 K. The 55 free-energy barriers to desorption from metals were 22% off, mostly too high, which passes, but is no better than guessing one value for all (rev-vdW-DF2 was 30% off, mostly too low, and misses). Without Au and Ag r²SCAN+rVV10's error is 32%, which would miss. The 31 on bare oxides and graphite were 18% off, which passes (rev-vdW-DF2 was 29% off, and misses). The 20 prefactors of desorption were 1.5 decades off, mostly too high, which only just passes, but is no better than guessing one value for all. The 16 free-energy barriers to a first reaction on metals were 26% off, mostly too low, which misses (rev-vdW-DF2 was 26% off, mostly too low, and misses). The 14 free-energy barriers to a layer's decomposition on metals were 51% off, mostly too high, which misses, and is no better than guessing one value for all (rev-vdW-DF2 was 50% off, and misses). The worst was four times too high, in a perfect layer that left its fragments no free site, and 3 more layers gave no value. The 10 chances that a precursor reacts at a collision were 4.2 decades off, too high in 8, which misses, and is no better than guessing one value for all (rev-vdW-DF2 was 4.0 decades off, too high in 8, and misses). About half of those references are our estimates from the dose that saturates a face, whereas the calculation is for its best site. The 12 chances that H₂ or CH₄ reacts at a collision with a metal were 1.6 decades off, too high in 12, which passes (rev-vdW-DF2 was 1.0 decades off, too high in 10, and passes). The 43 full layers' densities were 27% off, which misses. On metals the outcome was right for 42 of 43 molecules that react on heating, and 18 of 27 that leave whole, which misses. Another 5 of its slowest cases hadn't ended. No rate was checked for a precursor of Mo, Ru or Hf, on a native oxide, or for any precursor on a layer.", "In r²SCAN+rVV10, 39 bound states moved by 0.02 eV on average (1% of the binding), and by 0.2 eV at most. The tops of 34 fastest reactions moved by 0.11 eV (11% of the barrier): four were lower by 0.1 to 0.5 eV, and three were higher, the worst by 0.8 and 1.2 eV. Once a slower reaction's top fell by 0.5 eV, which made it the fastest. Both searches share their potentials and their rules for sites, so they can miss the same path.", "Outside the rates, energies are electronic ones, extrapolated to no smearing, with no zero-point, thermal or entropy terms and no spin–orbit coupling. They hold for this slab and coverage, and the slab's size wasn't varied for this case.", "The face is one ideal slab, without steps, defects or impurities other than any that its description names, and it carries one such molecule in each cell.", "These are calculated steps on ideal slabs, and no forecast of whether or where a film grows, even where the methods agree. A rule that we built on such steps called 22 of 50 published cases of selective deposition rightly (44%), where always saying “no selectivity” gets 25.", "Our H-terminated Si(100) is taken to keep all its H, but a dimer's loss of H₂ costs only 2.2 eV on average in r²SCAN+rVV10. So a hot face has some bare dimers, whose reactions are left out, and can outweigh those that are given."], "doubts": ["This is the flat monohydride, whereas a wafer that was last cleaned in HF is rougher and richer in H."], "binding": {"value": {"quantity": "adsorption energy, which is negative where it binds. With its sign turned it's the barrier to desorption, if none lies in the way of adsorption", "eV": {"r²SCAN+rVV10": -0.32, "HSE06-D3(BJ)": -0.47, "optB88-vdW": -0.43, "rev-vdW-DF2": -0.32, "ωB97M-V": -0.39}, "agreement": "The slab's 5 methods with dispersion agree on the sign, and span 0.15 eV, or 47% of r²SCAN+rVV10's value."}, "relaxed_poses_above_the_lowest_in_r²SCAN+rVV10_eV": "0.00 (it reacted), 0.60, 0.60, 0.61, 0.62, 0.62. These are the relaxations' own energies, before any search for a lower magnetic state.", "held_by": "no bond or hydrogen bond, going by distances", "shortest_distances_Å": {"its P to the face's H": 2.78}, "states": {"the surface alone": {"bonded_neighbours_Å": {"H73": "Si49 1.49", "H78": "Si54 1.49"}, "loewdin_charges_e": {"H73": -0.04, "H78": -0.04, "mean of all atoms": 0.04}, "gap_eV": {"r²SCAN+rVV10": 1.69, "HSE06-D3(BJ)": 2.12}, "band_edges_from_the_vacuum_eV": {"r²SCAN+rVV10": {"highest_filled": -5.24, "lowest_empty": -3.56}, "HSE06-D3(BJ)": {"highest_filled": -5.49, "lowest_empty": -3.37}}, "dipole_e_Å": 0.04}, "the free molecule": {"bonded_neighbours_Å": {"P81": "Cl83 2.06, Cl84 2.06, Cl82 2.06", "Cl82": "P81 2.06"}, "loewdin_charges_e": {"P81": 0.76, "Cl82": -0.16, "mean of all atoms": 0.07}, "homo_lumo_gap_eV": {"r²SCAN+rVV10": 5.21, "HSE06-D3(BJ)": 6.04}}, "the bound molecule": {"bonded_neighbours_Å": {"H73": "Si49 1.49", "H78": "Si54 1.49", "P81": "Cl84 2.06, Cl82 2.06, Cl83 2.06", "Cl82": "P81 2.06"}, "loewdin_charges_e": {"H73": -0.07, "H78": -0.07, "P81": 0.74, "Cl82": -0.15, "mean of all atoms": 0.04}, "gap_eV": {"r²SCAN+rVV10": 1.68, "HSE06-D3(BJ)": 2.12}, "dipole_e_Å": -0.07}}, "vibrations": {"method": "r²SCAN+rVV10, harmonic, with imaginary wavenumbers written as negative", "moving_atoms": "Cl3P", "zero_point_energy_less_the_reactants_eV": 0.01, "wavenumbers_per_cm": [495, 476, 476, 254, 187, 185, 55, 50, 41, 34, 22, 20]}, "positions_Å": "Si49 3.24 4.91 14.93; Si54 -0.53 8.67 14.93; H73 2.87 5.25 16.34; H78 -0.19 8.31 16.34; P81 2.16 7.59 17.64; Cl82 3.78 6.98 18.75; Cl83 0.76 6.20 18.23; Cl84 1.55 9.22 18.75"}, "reactions": [{"sort": "a swap of its Cl for the hydrogen of the face's Si–H", "equation": "Si–H* + PCl₃ → Si–Cl* + PHCl₂", "reacting_bonds": {"where_the_path's_search_began": "at a SiH bonded to three Si", "bonds_to_form": ["Si55–Cl83", "P81–H79"], "bonds_to_break": ["Si55–H79"], "bonds_free_to_break_or_stay": ["P81–Cl83"]}, "outcome": "Two saddles were found on the path.", "values": [{"quantity": "barrier, from the bound molecule to the highest saddle", "eV": {"r²SCAN+rVV10": 1.25, "HSE06-D3(BJ)": 1.34, "optB88-vdW": 1.08, "rev-vdW-DF2": 1.1}, "agreement": "The slab's 4 methods with dispersion span 0.26 eV, or 21% of r²SCAN+rVV10's value."}, {"quantity": "energy of the highest saddle, from the reactants apart", "eV": {"r²SCAN+rVV10": 0.93, "HSE06-D3(BJ)": 0.87, "optB88-vdW": 0.65, "rev-vdW-DF2": 0.78}, "agreement": "The slab's 4 methods with dispersion agree on the sign, and span 0.28 eV, or 30% of r²SCAN+rVV10's value."}, {"quantity": "reaction energy with all the products on the surface, from the reactants apart", "eV": {"r²SCAN+rVV10": -0.88, "HSE06-D3(BJ)": -1.07, "optB88-vdW": -0.94, "rev-vdW-DF2": -0.82}, "agreement": "The slab's 4 methods with dispersion agree on the sign, and span 0.25 eV, or 28% of r²SCAN+rVV10's value."}, {"quantity": "reaction energy with the by-product in the gas, from the reactants apart", "eV": {"r²SCAN+rVV10": -0.58, "HSE06-D3(BJ)": -0.67, "optB88-vdW": -0.56, "rev-vdW-DF2": -0.53}, "agreement": "The slab's 4 methods with dispersion agree on the sign, and span 0.14 eV, or 24% of r²SCAN+rVV10's value."}, {"quantity": "desorption energy of the by-product, which includes the surface's relaxation afterwards, with no barrier searched for", "eV": {"r²SCAN+rVV10": 0.3, "HSE06-D3(BJ)": 0.4, "optB88-vdW": 0.38, "rev-vdW-DF2": 0.29}, "agreement": "The slab's 4 methods with dispersion agree on the sign, and span 0.11 eV, or 37% of r²SCAN+rVV10's value."}], "states": [{"state": "the path's start", "is": "a minimum", "energy_eV": -0.27, "lengths_Å": {"Si55–Cl83": 4.14, "P81–H79": 3.32, "Si55–H79": 1.49, "P81–Cl83": 2.06}, "bonded_neighbours_Å": {"Si55": "H79 1.49, Si42 2.35, Si47 2.35, Si54 2.40", "H79": "Si55 1.49", "P81": "Cl82 2.06, Cl84 2.06, Cl83 2.06", "Cl83": "P81 2.06"}, "loewdin_charges_e": {"Si55": 0.15, "H79": -0.06, "P81": 0.75, "Cl83": -0.15, "mean of all atoms": 0.04}, "gap_eV": {"r²SCAN+rVV10": 1.69, "HSE06-D3(BJ)": 2.12}, "dipole_e_Å": 0.13}, {"state": "saddle 1", "is": "a saddle", "energy_eV": 0.93, "lengths_Å": {"Si55–Cl83": 3.62, "P81–H79": 1.95, "Si55–H79": 1.54, "P81–Cl83": 2.23}, "angles_deg": {"H79–Si55–Cl83": 34, "P81–Cl83–Si55": 68, "Si55–H79–P81": 166, "Cl83–P81–H79": 74}, "imaginary_wavenumber_per_cm": 184, "bonded_neighbours_Å": {"Si55": "H79 1.54, Si47 2.34, Si42 2.34, Si54 2.40", "H79": "Si55 1.54", "P81": "Cl84 2.05, Cl82 2.21, Cl83 2.23", "Cl83": "P81 2.23"}, "loewdin_charges_e": {"Si55": 0.23, "H79": -0.1, "P81": 0.75, "Cl83": -0.29, "mean of all atoms": 0.04}, "gap_eV": {"r²SCAN+rVV10": 0.86, "HSE06-D3(BJ)": 1.32}, "dipole_e_Å": -0.2}, {"state": "intermediate 1", "is": "a minimum", "energy_eV": 0.72, "lengths_Å": {"Si55–Cl83": 3.55, "P81–H79": 1.54, "Si55–H79": 1.67, "P81–Cl83": 2.45}}, {"state": "saddle 2", "is": "a saddle", "energy_eV": 0.8, "lengths_Å": {"Si55–Cl83": 3.03, "P81–H79": 1.51, "Si55–H79": 1.78, "P81–Cl83": 2.7}, "angles_deg": {"H79–Si55–Cl83": 62, "P81–Cl83–Si55": 68, "Si55–H79–P81": 155, "Cl83–P81–H79": 74}, "imaginary_wavenumber_per_cm": 86, "bonded_neighbours_Å": {"Si55": "H79 1.78, Si47 2.31, Si42 2.33, Si54 2.42", "H79": "P81 1.51, Si55 1.78", "P81": "H79 1.51, Cl84 2.05, Cl82 2.12", "Cl83": "none"}, "loewdin_charges_e": {"Si55": 0.31, "H79": -0.04, "P81": 0.71, "Cl83": -0.52, "mean of all atoms": 0.04}, "gap_eV": {"r²SCAN+rVV10": 1.05, "HSE06-D3(BJ)": 1.5}, "dipole_e_Å": -0.2}, {"state": "the path's end", "is": "a minimum", "energy_eV": -0.88, "lengths_Å": {"Si55–Cl83": 2.09, "P81–H79": 1.43, "Si55–H79": 3.39, "P81–Cl83": 3.54}, "bonded_neighbours_Å": {"Si55": "Cl83 2.09, Si47 2.35, Si42 2.35, Si54 2.42", "H79": "P81 1.43", "P81": "H79 1.43, Cl84 2.06, Cl82 2.07", "Cl83": "Si55 2.09"}, "loewdin_charges_e": {"Si55": 0.36, "H79": 0.0, "P81": 0.59, "Cl83": -0.24, "mean of all atoms": 0.04}, "gap_eV": {"r²SCAN+rVV10": 1.66, "HSE06-D3(BJ)": 2.09}, "dipole_e_Å": -0.25}, {"state": "the surface after the step", "is": "a minimum", "lengths_Å": {"Si55–Cl83": 2.08}, "bonded_neighbours_Å": {"Si55": "Cl83 2.08, Si47 2.35, Si42 2.35, Si54 2.41", "Cl83": "Si55 2.08"}, "loewdin_charges_e": {"Si55": 0.37, "Cl83": -0.25, "mean of all atoms": 0.04}, "gap_eV": {"r²SCAN+rVV10": 1.67, "HSE06-D3(BJ)": 2.1}, "band_edges_from_the_vacuum_eV": {"r²SCAN+rVV10": {"highest_filled": -5.45, "lowest_empty": -3.78}, "HSE06-D3(BJ)": {"highest_filled": -5.7, "lowest_empty": -3.61}}, "dipole_e_Å": -0.1}, {"state": "the leaving gas", "is": "a molecule of PHCl₂", "lengths_Å": {"P81–H79": 1.42}, "bonded_neighbours_Å": {"H79": "P81 1.42", "P81": "H79 1.42, Cl84 2.06, Cl82 2.06"}, "loewdin_charges_e": {"H79": 0.05, "P81": 0.58, "mean of all atoms": 0.07}, "homo_lumo_gap_eV": {"r²SCAN+rVV10": 4.78, "HSE06-D3(BJ)": 5.66}}], "vibrations_at_its_top": {"method": "r²SCAN+rVV10, harmonic, with imaginary wavenumbers written as negative", "moving_atoms": "HCl3P", "zero_point_energy_less_the_reactants_eV": -0.02, "wavenumbers_per_cm": [1699, 847, 616, 492, 329, 314, 191, 164, 107, 88, 62, 58, 38, 28, -183]}, "positions_Å": {"saddle 1": "Si42 6.85 9.42 13.74; Si47 9.60 12.18 13.72; Si54 10.40 8.63 14.93; Si55 8.71 10.33 14.83; H79 8.35 10.73 16.27; P81 7.46 11.10 17.96; Cl82 7.96 8.95 18.02; Cl83 8.02 13.08 17.09; Cl84 5.65 10.93 17.03", "the surface after the step": "Si42 6.86 9.43 13.71; Si47 9.59 12.16 13.71; Si54 10.37 8.66 14.94; Si55 8.66 10.36 14.91; Cl83 8.12 10.91 16.84"}}, {"sort": "a reaction in which the face's Si–Si bond parts", "equation": "PCl₃ → PCl₂* + Cl*", "reacting_bonds": {"where_the_path's_search_began": "as in a pose that reacted while it was relaxed", "bonds_to_form": ["Cl82–Si51", "P81–Si56"], "bonds_to_break": ["Si51–Si56"], "bonds_free_to_break_or_stay": ["P81–Cl82"]}, "outcome": "Two saddles were found on the path. The product has a lower form, which a learned potential found and DFT relaxed, and the way to it wasn't calculated. The reaction energy is that form's.", "values": [{"quantity": "barrier, from the bound molecule to the highest saddle", "eV": {"r²SCAN+rVV10": 1.48, "HSE06-D3(BJ)": 1.47, "optB88-vdW": 1.52, "rev-vdW-DF2": 1.47, "ωB97M-V": 1.76}, "agreement": "The slab's 5 methods with dispersion span 0.29 eV, or 20% of r²SCAN+rVV10's value."}, {"quantity": "energy of the highest saddle, from the reactants apart", "eV": {"r²SCAN+rVV10": 1.16, "HSE06-D3(BJ)": 1.0, "optB88-vdW": 1.09, "rev-vdW-DF2": 1.15, "ωB97M-V": 1.37}, "agreement": "The slab's 5 methods with dispersion agree on the sign, and span 0.37 eV, or 32% of r²SCAN+rVV10's value."}, {"quantity": "reaction energy with all the products on the surface, from the reactants apart", "eV": {"r²SCAN+rVV10": -0.92, "HSE06-D3(BJ)": -1.15, "optB88-vdW": -1.06, "rev-vdW-DF2": -0.89, "ωB97M-V": -1.11}, "agreement": "The slab's 5 methods with dispersion agree on the sign, and span 0.26 eV, or 28% of r²SCAN+rVV10's value."}], "notes": ["Where two minima follow each other on the path, the saddle between them wasn't located. They can differ in conformation or in bonding.", "HSE06-D3(BJ)'s values are less sure, since the program warned of saddle 1 (dispersion reference change)."], "states": [{"state": "saddle 1", "is": "a saddle", "energy_eV": 1.16, "lengths_Å": {"Cl82–Si51": 3.38, "P81–Si56": 2.31, "Si51–Si56": 3.1, "P81–Cl82": 2.01}, "angles_deg": {"Si56–Si51–Cl82": 69, "P81–Cl82–Si51": 65, "Si51–Si56–P81": 68, "Cl82–P81–Si56": 117}, "imaginary_wavenumber_per_cm": 154, "bonded_neighbours_Å": {"Si51": "H75 1.50, Si43 2.35, Si46 2.35", "Si56": "H80 1.52, P81 2.31, Si47 2.34, Si48 2.34", "P81": "Cl82 2.01, Cl84 2.01, Cl83 2.09, Si56 2.31", "Cl82": "P81 2.01"}, "loewdin_charges_e": {"Si51": -0.08, "Si56": 0.22, "P81": 0.92, "Cl82": -0.07, "mean of all atoms": 0.04}, "gap_eV": {"r²SCAN+rVV10": 1.49, "HSE06-D3(BJ)": 1.91}, "dipole_e_Å": 0.16}, {"state": "the settled product", "bonded_neighbours_Å": {"Si51": "H75 1.49, Cl82 2.08, Si46 2.34, Si43 2.34", "Si56": "H80 1.50, P81 2.32, Si48 2.35, Si47 2.35", "P81": "Cl84 2.08, Cl83 2.08, Si56 2.32", "Cl82": "Si51 2.08"}, "loewdin_charges_e": {"Si51": 0.48, "Si56": 0.23, "P81": 0.47, "Cl82": -0.24, "mean of all atoms": 0.04}, "gap_eV": {"r²SCAN+rVV10": 1.73, "HSE06-D3(BJ)": 2.16}, "dipole_e_Å": -0.19}]}, {"sort": "scission of its P–Cl bond", "equation": "PCl₃ → PCl₂* + Cl*, opening one of the face's Si–Si bonds", "reacting_bonds": {"where_the_path's_search_began": "with the molecule's P brought to a SiH bonded to three Si, and its Cl to a SiH bonded to three Si, across the bond between those", "bonds_to_form": ["P81–Si56", "Cl82–Si51"], "bonds_to_break": ["P81–Cl82", "Si56–Si51"]}, "outcome": "Two saddles were found on the path. The product has a lower form, which a learned potential found and DFT relaxed, and the way to it wasn't calculated. The reaction energy is that form's.", "values": [{"quantity": "barrier, from the bound molecule to the highest saddle", "eV": {"r²SCAN+rVV10": 1.48, "HSE06-D3(BJ)": 1.47, "optB88-vdW": 1.52, "rev-vdW-DF2": 1.47, "ωB97M-V": 1.76}, "agreement": "The slab's 5 methods with dispersion span 0.29 eV, or 20% of r²SCAN+rVV10's value."}, {"quantity": "energy of the highest saddle, from the reactants apart", "eV": {"r²SCAN+rVV10": 1.16, "HSE06-D3(BJ)": 1.0, "optB88-vdW": 1.09, "rev-vdW-DF2": 1.15, "ωB97M-V": 1.37}, "agreement": "The slab's 5 methods with dispersion agree on the sign, and span 0.37 eV, or 32% of r²SCAN+rVV10's value."}, {"quantity": "reaction energy with all the products on the surface, from the reactants apart", "eV": {"r²SCAN+rVV10": -0.92, "HSE06-D3(BJ)": -1.15, "optB88-vdW": -1.06, "rev-vdW-DF2": -0.89, "ωB97M-V": -1.11}, "agreement": "The slab's 5 methods with dispersion agree on the sign, and span 0.26 eV, or 28% of r²SCAN+rVV10's value."}], "notes": ["Where two minima follow each other on the path, the saddle between them wasn't located. They can differ in conformation or in bonding.", "In the potential, 1 of the 13 paths that were found reached the product with no saddle.", "HSE06-D3(BJ)'s values are less sure, since the program warned of saddle 1 (dispersion reference change)."], "states": [{"state": "saddle 1", "is": "a saddle", "energy_eV": 1.16, "lengths_Å": {"P81–Si56": 2.31, "Cl82–Si51": 3.38, "P81–Cl82": 2.01, "Si56–Si51": 3.1}, "angles_deg": {"Cl82–P81–Si56": 117, "Si51–Si56–P81": 69, "P81–Cl82–Si51": 65, "Si56–Si51–Cl82": 69}, "imaginary_wavenumber_per_cm": 152, "bonded_neighbours_Å": {"Si51": "H75 1.50, Si43 2.35, Si46 2.35", "Si56": "H80 1.52, P81 2.31, Si47 2.34, Si48 2.34", "P81": "Cl83 2.01, Cl82 2.01, Cl84 2.09, Si56 2.31", "Cl82": "P81 2.01"}, "loewdin_charges_e": {"Si51": -0.08, "Si56": 0.22, "P81": 0.92, "Cl82": -0.07, "mean of all atoms": 0.04}, "gap_eV": {"r²SCAN+rVV10": 1.49, "HSE06-D3(BJ)": 1.91}, "dipole_e_Å": 0.16}, {"state": "the settled product", "bonded_neighbours_Å": {"Si51": "H75 1.49, Cl82 2.08, Si46 2.34, Si43 2.34", "Si56": "H80 1.50, P81 2.32, Si48 2.35, Si47 2.35", "P81": "Cl83 2.08, Cl84 2.08, Si56 2.32", "Cl82": "Si51 2.08"}, "loewdin_charges_e": {"Si51": 0.48, "Si56": 0.23, "P81": 0.47, "Cl82": -0.24, "mean of all atoms": 0.04}, "gap_eV": {"r²SCAN+rVV10": 1.73, "HSE06-D3(BJ)": 2.16}, "dipole_e_Å": -0.19}]}], "other_sorts_that_were_searched": [{"sort": "exchange of its Cl with the face's Si–H", "equation": "Si–H* + PCl₃ → Si–PCl₂* + HCl", "outcome": "The potential ranked it behind those above, so DFT didn't follow it."}], "rates": {"about": "Rates are by transition-state theory, from each named method's energies on r²SCAN+rVV10's structures, with a value for each temperature. The spread is the range of the methods' logarithms. rev-vdW-DF2 and optB88-vdW are close kin, so their agreement shows little. Gases are ideal, with their translation, rigid rotation, symmetry number and spin. Calculated vibrations are r²SCAN+rVV10's harmonic ones, of the whole molecule and of the surface's light atoms that it engages. A small imaginary one counts as real, and any under 50 cm⁻¹ is raised to that. Estimated vibrations come from a rule of ours, which turns a gas's rigid motions into soft vibrations and is fitted to calculated ones, so their prefactors are only typical ones. On 919 calculated states, most of them outside that fit, it misses the free energy's thermal part by 12% on average (about 13-fold in a rate at 280 °C), and by far more with bulky ligands, so it's shifted to match a like calculated state where there is one. Every site is taken to cover 0.2 nm², to match the calculated one, to ignore its neighbours and to trap each molecule that strikes it while it's empty. Desorption follows from that by detailed balance. “At once” marks a constant over kT/h, about 10¹³ s⁻¹, where this theory fails and no spread is given. A reaction's rate is how fast an unreacted site is converted for good, if that were its only reaction. A product can fall back until its by-product leaves, or until a further step uses it up, which is assumed to take a second. Only the time that a site spends unreacted is counted, so a rate can exceed that step's. The rate includes the wait for a molecule, so it can't exceed the collisions, and methods that all reach that limit may still differ on the barrier. Tunnelling, other conformers and a weakly bound molecule's free gliding are left out, so the spread isn't the whole error. These are single steps on an ideal face, and not rates of growth.", "celsius": [150, 250, 350, 450], "gas_pressure_Pa": 10, "log10_collisions_with_a_site_per_second": [4.3, 4.3, 4.3, 4.2], "the_whole_molecule": {"vibrations": "calculated", "entropy_of_adsorption_J_per_mol_K_at_250_C_and_1_bar": -148, "desorption": {"log10_rate_constant_per_second": {"r²SCAN+rVV10": ["at once", "at once", "at once", "at once"], "rev-vdW-DF2": ["at once", "at once", "at once", "at once"], "optB88-vdW": [12.0, 12.7, "at once", "at once"], "HSE06-D3(BJ)": [11.6, 12.4, 12.9, "at once"], "ωB97M-V": [12.5, "at once", "at once", "at once"]}}, "log10_share_of_sites_taken_if_it_did_not_react": {"r²SCAN+rVV10": [-9.0, -9.5, -9.9, -10.1], "rev-vdW-DF2": [-8.9, -9.5, -9.8, -10.1], "optB88-vdW": [-7.6, -8.5, -9.0, -9.3], "HSE06-D3(BJ)": [-7.2, -8.1, -8.7, -9.1], "ωB97M-V": [-8.1, -8.8, -9.3, -9.6], "spread": [1.8, 1.4, 1.2, 1.0]}}, "reactions": [{"equation": "Si–H* + PCl₃ → Si–Cl* + PHCl₂", "vibrations": "calculated", "over_its_transition_state_from_the_bound_molecule": {"log10_prefactor_per_second_at_250_C": 12.4, "arrhenius_activation_energy_eV_at_250_C": {"r²SCAN+rVV10": 1.22, "rev-vdW-DF2": 1.08, "optB88-vdW": 1.06, "HSE06-D3(BJ)": 1.32}, "log10_rate_constant_per_second": {"r²SCAN+rVV10": [-2.1, 0.6, 2.5, 3.9], "rev-vdW-DF2": [-0.4, 2.1, 3.7, 4.9], "optB88-vdW": [-0.2, 2.2, 3.9, 5.0], "HSE06-D3(BJ)": [-3.2, -0.2, 1.8, 3.3], "spread": [3.0, 2.4, 2.1, 1.7]}}, "log10_reverse_rate_constant_per_second": {"r²SCAN+rVV10": [-8.7, -4.7, -2.0, 0.0], "rev-vdW-DF2": [-6.3, -2.7, -0.3, 1.4], "optB88-vdW": [-6.2, -2.7, -0.3, 1.4], "HSE06-D3(BJ)": [-10.3, -6.0, -3.1, -1.0], "spread": [4.1, 3.3, 2.8, 2.4]}, "desorption_of_its_by_product": {"log10_rate_constant_per_second": {"r²SCAN+rVV10": ["at once", "at once", "at once", "at once"], "rev-vdW-DF2": ["at once", "at once", "at once", "at once"], "optB88-vdW": [12.9, "at once", "at once", "at once"], "HSE06-D3(BJ)": [12.7, "at once", "at once", "at once"]}}, "log10_chance_that_a_colliding_molecule_reacts_before_it_leaves": {"r²SCAN+rVV10": [-15.5, -13.2, -11.6, -10.4], "rev-vdW-DF2": [-13.7, -11.7, -10.4, -9.4], "optB88-vdW": [-12.2, -10.5, -9.4, -8.5], "HSE06-D3(BJ)": [-14.8, -12.6, -11.1, -10.0], "spread": [3.3, 2.7, 2.2, 1.9]}, "log10_rate_per_site_per_second_if_it_were_the_only_reaction": {"r²SCAN+rVV10": [-11.1, -8.9, -7.3, -6.2], "rev-vdW-DF2": [-9.3, -7.4, -6.1, -5.1], "optB88-vdW": [-7.8, -6.2, -5.1, -4.3], "HSE06-D3(BJ)": [-10.5, -8.4, -6.9, -5.8], "spread": [3.3, 2.7, 2.2, 1.9]}}, {"equation": "PCl₃ → PCl₂* + Cl*", "vibrations": "calculated and estimated", "over_its_transition_state_from_the_bound_molecule": {"log10_prefactor_per_second_at_250_C": 11.7, "log10_rate_constant_per_second": {"r²SCAN+rVV10": [-5.8, -2.5, -0.2, 1.5], "rev-vdW-DF2": [-5.8, -2.4, -0.2, 1.5], "optB88-vdW": [-6.4, -2.9, -0.6, 1.1], "HSE06-D3(BJ)": [-5.7, -2.4, -0.1, 1.5], "ωB97M-V": [-9.2, -5.2, -2.5, -0.5], "spread": [3.5, 2.8, 2.4, 2.0]}}, "log10_rate_per_site_per_second_if_it_were_the_only_reaction": {"r²SCAN+rVV10": [-14.8, -12.0, -10.1, -8.7], "rev-vdW-DF2": [-14.7, -11.9, -10.0, -8.6], "optB88-vdW": [-14.0, -11.4, -9.5, -8.2], "HSE06-D3(BJ)": [-12.9, -10.5, -8.8, -7.6], "ωB97M-V": [-17.3, -14.0, -11.8, -10.1], "spread": [4.4, 3.5, 3.0, 2.5]}}, {"equation": "PCl₃ → PCl₂* + Cl*, opening one of the face's Si–Si bonds", "vibrations": "calculated and estimated", "over_its_transition_state_from_the_bound_molecule": {"log10_prefactor_per_second_at_250_C": 11.7, "log10_rate_constant_per_second": {"r²SCAN+rVV10": [-5.8, -2.5, -0.2, 1.4], "rev-vdW-DF2": [-5.8, -2.4, -0.2, 1.5], "optB88-vdW": [-6.4, -2.9, -0.6, 1.1], "HSE06-D3(BJ)": [-5.7, -2.4, -0.1, 1.5], "ωB97M-V": [-9.2, -5.2, -2.5, -0.5], "spread": [3.5, 2.8, 2.4, 2.0]}}, "log10_rate_per_site_per_second_if_it_were_the_only_reaction": {"r²SCAN+rVV10": [-14.8, -12.0, -10.1, -8.7], "rev-vdW-DF2": [-14.7, -11.9, -10.0, -8.6], "optB88-vdW": [-14.0, -11.4, -9.6, -8.2], "HSE06-D3(BJ)": [-13.0, -10.5, -8.8, -7.6], "ωB97M-V": [-17.3, -14.1, -11.8, -10.2], "spread": [4.3, 3.6, 3.0, 2.6]}}]}, "run_times": ["placing of the adsorbate's starts, by geometry alone: 3 s on 4 vCPUs (AMD EPYC).", "relaxations with a learned potential, and not DFT, 2 runs (84 atoms): 1 to 20 s each on one shared H100.", "anneals by molecular dynamics, and relaxations with a learned potential, and not DFT, 4 runs (80 to 84 atoms): 17 to 59 s each on one shared H100.", "search for poses with the learned potential PET-MAD-S 1.6.0 and D3 (84 atoms): 582 s on 16 vCPUs (Intel Xeon).", "r²SCAN+rVV10 relaxation, with the learned potential PET-MAD choosing the steps, 14 runs (80 to 84 atoms): 31 to 453 s each on 16 vCPUs (AMD EPYC, Intel Xeon).", "r²SCAN+rVV10 single point, with a search for lower electronic states, 27 runs (80 to 84 atoms): 46 to 281 s each on 16 vCPUs (AMD EPYC, Intel Xeon).", "r²SCAN+rVV10 relaxation of a molecule in the DFT code, with the learned potential PET-MAD choosing the steps, 2 runs (4 atoms): 43 to 59 s each on 8 vCPUs (Intel Xeon).", "r²SCAN+rVV10 single point of a molecule in the DFT code, with a search for lower electronic states, 2 runs (4 atoms): 17 to 54 s each on 8 vCPUs (AMD EPYC, Intel Xeon).", "search for the step's paths with the learned potential PET-MAD and D3(BJ), 3 runs (84 atoms): 2,016 to 2,437 s each on 16 vCPUs (AMD EPYC, Intel Xeon).", "first guesses at the step's saddles with the learned potential PET-MAD and D3(BJ), 3 runs (84 atoms): 146 to 267 s each on 16 vCPUs (AMD EPYC, Intel Xeon).", "searches for saddles and their ends with a learned potential, and not DFT, 8 runs (84 atoms): 12 to 795 s each on one shared H100.", "turning groups about their bonds, with no energies, 2 runs: 3 s each on 4 vCPUs (AMD EPYC).", "checks of the proposed structures with the learned potential PET-MAD and D3(BJ), 2 runs (84 atoms): 71 to 148 s each on 8 vCPUs (AMD EPYC).", "r²SCAN+rVV10 search for saddles and their ends in the DFT code, with the learned potential PET-MAD choosing the steps, 3 runs (84 atoms): 1,166 to 2,268 s each on 32 vCPUs (Intel Xeon).", "rev-vdW-DF2 single point, with a search for lower electronic states, 4 runs (80 to 84 atoms): 33 to 142 s each on 16 vCPUs (AMD EPYC, Intel Xeon).", "optB88-vdW single point, with a search for lower electronic states, 4 runs (80 to 84 atoms): 29 to 100 s each on 16 vCPUs (AMD EPYC, Intel Xeon).", "HSE06-D3(BJ) single point, with a search for lower electronic states, 3 runs (84 atoms): 234 to 376 s each on 16 vCPUs (AMD EPYC, Intel Xeon).", "ωB97M-V single point, with a search for lower electronic states, 3 runs (84 atoms): 755 to 1,129 s each on 16 vCPUs (AMD EPYC, Intel Xeon).", "rev-vdW-DF2 single point of a molecule in the DFT code, with a search for lower electronic states, 2 runs (4 atoms): 14 to 32 s each on 8 vCPUs (AMD EPYC, Intel Xeon).", "optB88-vdW single point of a molecule in the DFT code, with a search for lower electronic states, 2 runs (4 atoms): 14 to 36 s each on 8 vCPUs (AMD EPYC, Intel Xeon).", "HSE06-D3(BJ) single point of a molecule in the DFT code, with a search for lower electronic states, 2 runs (4 atoms): 15 to 36 s each on 8 vCPUs (AMD EPYC, Intel Xeon).", "ωB97M-V single point of a molecule in the DFT code, with a search for lower electronic states (4 atoms): 38 s on 8 vCPUs (AMD EPYC).", "HSE06-D3(BJ) single point, with a search for lower electronic states (80 atoms): 22 s on one H200.", "ωB97M-V single point, with a search for lower electronic states (80 atoms): 34 s on one H200.", "rev-vdW-DF2 single points on 4 structures in the DFT code, with a search for lower electronic states, 2 runs (84 atoms): 222 to 255 s each on 16 vCPUs (AMD EPYC, Intel Xeon).", "optB88-vdW single points on 4 structures in the DFT code, with a search for lower electronic states, 2 runs (84 atoms): 154 to 265 s each on 16 vCPUs (AMD EPYC, Intel Xeon).", "HSE06-D3(BJ) single points on 4 structures in the DFT code, with a search for lower electronic states, 2 runs (84 atoms): 956 to 1,336 s each on 16 vCPUs (AMD EPYC, Intel Xeon).", "ωB97M-V single points on 4 structures in the DFT code, with a search for lower electronic states, 2 runs (84 atoms): 3,165 to 3,421 s each on 16 vCPUs (AMD EPYC).", "rev-vdW-DF2 single points on 5 structures in the DFT code, with a search for lower electronic states (84 atoms): 234 s on 16 vCPUs (AMD EPYC).", "optB88-vdW single points on 5 structures in the DFT code, with a search for lower electronic states (84 atoms): 457 s on 16 vCPUs (Intel Xeon).", "HSE06-D3(BJ) single points on 5 structures in the DFT code, with a search for lower electronic states (84 atoms): 1,628 s on 16 vCPUs (Intel Xeon).", "r²SCAN+rVV10 force constants by finite differences in the DFT code, 9 runs (80 to 84 atoms): 73 to 1,295 s each on 16 vCPUs (AMD EPYC, Intel Xeon).", "r²SCAN+rVV10 force constants by finite differences in the DFT code, 2 runs (4 atoms): 127 to 235 s each on 8 vCPUs (Intel Xeon)."]}